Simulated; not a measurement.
{"formula": "Si2ON2", "space_group": "Cmc2_1", "property": "the elastic constants, and the bulk, shear and Young's moduli", "method": {"name": "small strains, starting from the crystal as relaxed in rev-vdW-DF2", "program": "VASP 6.6.1", "run_in": "rev-vdW-DF2", "as_run": ["VASP strained the relaxed crystal, in rev-vdW-DF2."], "in_general": "The cell is strained slightly along each independent direction, its atoms are relaxed, and the elastic constants are read from the stresses, in the ground state's own method and magnetic order. The moduli are Hill's means for a dense polycrystal at 0 K. They say how a perfect crystal gives at first, and nothing of when it yields or breaks. Our DFT code, VASP or ABINIT gives the forces and stresses, and our own scripts fit the constants to them. Outside our DFT code they also relax the atoms, and they correct VASP's stress for its cutoff."}, "notes": ["VASP strained the relaxed crystal, in rev-vdW-DF2."], "values": {"bulk_modulus_in_GPa": 115, "shear_modulus_in_GPa": 92, "Young's_modulus_in_GPa": 219}, "structure": {"cell": {"a": 8.929, "b": 5.506, "c": 4.873}, "sites": [["Si", "8b", 0.1759, 0.1527, 0], ["O", "4a", 0, 0.2207, 0.0573], ["N", "8b", 0.2154, 0.1248, 0.6538]], "relaxed_in": "rev-vdW-DF2", "starting_structure": "a measured one from the Crystallography Open Database"}, "notes_on_the_results": {"notes": ["Elastic constants in GPa (atoms relaxed under strains of about 1%, x along a and y in the plane of a and b): C₁₁ = 279, C₁₂ = 59.7, C₁₃ = 40.4, C₂₂ = 212, C₂₃ = 21.4, C₃₃ = 312, C₄₄ = 133, C₅₅ = 57.5, C₆₆ = 71.2.", "A polycrystal, by Hill's mean: bulk modulus 115 GPa, shear modulus 92.5 GPa, Young's modulus 219 GPa, Poisson's ratio 0.18."]}, "run_times": {"this_calculation": ["The learned potential PET-OMat, finite-difference Hessian to precondition DFT's relaxation, 7 runs (10 atoms): 12 s each on 4 vCPUs (AMD EPYC), summing to 84 s.", "VASP, rev-vdW-DF2 relaxation in a fixed cell for the elastic constants, 7 runs (10 atoms, 160 k-points): from 72 s (2 steps) to 3.3 min (4 steps) on 16 vCPUs (AMD EPYC), summing to 17 min.", "Together these used 4.6 vCPU-hours."]}}